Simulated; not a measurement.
{"formula": "AuAlSn", "space_group": "C2/m", "property": "Mössbauer parameters", "of": {"nucleus": "197Au"}, "method": {"name": "r²SCAN", "program": "dft", "known_error": "Those of linear gold(I) were 11 to 38% too small, and those of square-planar gold(III) up to 1.9 mm/s off, most of all where the measured one is near zero."}, "notes": ["Spin–orbit coupling is left out, which can move the gradients at and beside Au and Sn. In our tests it moved some heavy elements' by next to nothing, and Bi's in Bi₂Se₃ by over half.", "The line was fitted to shifts from −1.47 to +2.45 mm/s, so one outside that range may be further off.", "The remaining notes are on the crystal's structure and ground state.", "r²SCAN puts grey tin, the reference for Sn, about 0.1 eV per atom too far below white tin, the metal (against the real difference in Mehl et al., arXiv:2010.07168). So a metal's formation energy can be about 0.1 eV too high for each Sn atom, as our fit to measured intermetallics also finds, with a wide scatter. That changes its energy above the hull only where elemental Sn is a competing phase."], "caution": "The crystal's structure or ground state is in some doubt; see the notes after the results.", "values": {"sites": {"Au": {"isomer_shift_mm_per_s": null, "quadrupole_splitting_mm_per_s": -1.13, "Vzz_1e21_V_per_m2": -10.2, "asymmetry": 0.5, "Vzz_axis": "at 47° to its shortest bond (to Al)"}}}, "structure": {"cell": {"a": 6.727, "b": 5.457, "c": 6.975, "beta": 104.72}, "sites": [["Au", "4i", 0.1877, 0, 0.7826], ["Al", "4g", 0, 0.2538, 0], ["Sn", "4i", 0.2554, 0, 0.386]], "relaxed_in": "r²SCAN", "starting_structure": "a calculated one from the Alexandria database"}, "ground_state": {"method": "r²SCAN", "program": "dft", "energy_above_hull_meV_per_atom": 112, "magnetic_order": "none"}, "notes_on_the_results": {"notes": ["The parameters are for atoms at rest. Velocities are for the γ ray of 77.3 keV. The splitting has the sign of eQVzz, for the ground level's tabulated quadrupole moment Q of +547 mb (Stone, IAEA, INDC(NDS)-0833, 2021).", "At Au the isomer shift comes out as +4.41 mm/s.", "By Löwdin's projections in the DFT code, Au's d orbitals hold 9.55 electrons, and dxy + dx²−y² − (dxz + dyz)/2 − dz² is 0.00, with z along the axis of Vzz. These counts move charge from anions to cations, so they compare only between sites with like neighbours, and to about 0.03 electron. A positive imbalance makes Vzz more positive, but uneven p orbitals, which aren't counted, often outweigh it.", "The isomer shift is against a source in Pt, from the density at the nucleus by a straight line that is fitted to the measured shifts of 12 sites. It misses those by nearly a fifth of their range, so the shift isn't given as a value.", "The remaining notes are on the crystal's structure and ground state.", "Started from a learned potential's guess instead, DFT relaxes the crystal into another form, with space group C2/m and 21.05 Å³ per atom, which is 11 meV per atom lower, and which the energy above the hull doesn't count."]}, "run_times": {"this_property": ["r²SCAN single point with electric field gradients (6 atoms, 3,456 k-points): 2.5 min on 4 vCPUs (Intel Xeon).", "r²SCAN single point with electric field gradients on a coarser k-mesh as a check (6 atoms, 1,575 k-points): 73 s on 4 vCPUs (Intel Xeon).", "r²SCAN single point (6 atoms, 768 k-points): 73 s on 4 vCPUs (Intel Xeon).", "Together these used 20 vCPU-minutes."]}}